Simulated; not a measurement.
{"formula": "PtBi3", "space_group": "Im-3", "property": "plasma frequency and Fermi velocity", "method": {"name": "r²SCAN+rVV10", "program": "The DFT code and BoltzTraP2 26.3.1", "known_error": "In our tests on 28 metals, its plasma frequencies missed the measured ones by 13% in the median and were mostly too high, most of all in the magnets Fe and FeSn, at 1.7 and 2.6 times the measured."}, "notes": ["BoltzTraP2 interpolated the bands from 433 irreducible k-points. The sums over the Fermi surface are at 300 K, without spin–orbit coupling. The plasma frequency is Drude's, unscreened. All electrons are taken to have one mean free path λ, which isn't calculated. Correlations that make electrons heavier are left out."], "structure": {"cell": {"a": 9.854}, "sites": [["Pt", "8c", 0.25, 0.25, 0.25], ["Bi", "24g", 0, 0.1567, 0.3381]], "relaxed_in": "r²SCAN+rVV10", "starting_structure": "a calculated one, made by putting other elements into a structure from the Materials Project or the Crystallography Open Database and relaxing it with the learned potential PET-OMat"}, "values": {"plasma_frequency_eV": 3.58, "rms_fermi_velocity_1e5_m_per_s": 5.2, "resistivity_times_mean_free_path_1e-16_ohm_m2": 22.2}, "ground_state": {"method": "r²SCAN+rVV10", "program": "dft", "energy_above_hull_meV_per_atom": 56, "magnetic_order": "none"}, "notes_on_the_results": {"notes": ["On their own k-mesh, these sums have 0.54 states per eV and atom at the Fermi level."]}, "run_times": {"this_property": ["r²SCAN+rVV10 single point with band energies, 9 runs (16 atoms, 5×5×5 k-mesh): from 9 s (bands at 35 k-points) to 60 s (bands at 320 k-points) on 16 vCPUs, summing to 5.2 min.", "BoltzTraP2, band interpolation and Boltzmann transport, 5 runs (16 atoms, 6 bands): from 3 s (18 irreducible k-points) to 7 s (433 irreducible k-points) on 4 vCPUs (Intel Xeon), summing to 25 s.", "Together these used 84 vCPU-minutes."]}}